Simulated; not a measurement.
{"formula": "MgHfMoO6", "space_group": "P4_2nm", "property": "point defect", "of": {"defect": "Hf vacancy"}, "method": {"name": "HSE06 supercell at one k-point, with the atoms held where r²SCAN left them after a search in PBEsol, and corrected for its size", "program": "VASP 6.6.1, with our DFT code for the band gap and the permittivities, and pydefect 0.10.1 for the correction"}, "notes": ["VASP then ran HSE06 on six of the defect's structures and on the perfect cell, with the atoms held. Those are the states that were stable in r²SCAN or might become so, and the hybrid hasn't tested any other charge. The valence-band top is the perfect cell's highest level, moved by r²SCAN's step from its k-point to the true top, and the gap of 3.1 eV is HSE06's by our DFT code. These values leave out spin–orbit coupling, which hardly changes the ground state's gap.", "At a charge of −2 or above, the vacancy's holes can bond the anions around it in many ways. So further starting structures brought those anions together, or moved one towards the empty site. The most promising new structures, if any, were also relaxed in r²SCAN, and count where it finds them clearly lower. A still lower one isn't ruled out.", "Only the nearest neighbours are listed, so longer bonds may be left out.", "In such a compound of Mo, HSE06's gap may be too wide as well as too narrow, and the levels' depths err with it.", "The remaining notes are on the crystal's structure and ground state.", "The gap in r²SCAN is typically 20 to 30% too narrow, by our tests."], "caution": "Some of these results are doubtful; see the notes after them.", "structure": {"cell": {"a": 4.736, "c": 9.207}, "sites": [["Mg", "2a", 0, 0, 0], ["Hf", "2a", 0, 0, 0.3319], ["Mo", "2a", 0, 0, 0.6672], ["O", "4c", 0.1904, 0.1904, 0.5139], ["O", "4c", 0.1921, 0.1921, 0.8217], ["O", "4c", 0.2119, 0.2119, 0.1702]], "relaxed_in": "r²SCAN", "starting_structure": "a calculated one from the Alexandria database"}, "values": {"host_band_gap_eV": 3.08, "stable_charges": [1, -4], "further_charges_may_be_stable": true, "transition_levels": [{"charges": "+1/-4", "above_valence_band_eV": 1.22, "below_conduction_band_eV": 1.86}]}, "ground_state": {"method": "r²SCAN", "program": "our DFT code", "energy_above_hull_meV_per_atom": 98, "magnetic_order": "none"}, "notes_on_the_results": {"notes": ["Charges from +2 to −4 were calculated, in a supercell of 72 atoms whose images lie 9.5 Å apart. There, at one mean-value k-point, away from Γ, VASP relaxed 52 defect structures with PBEsol, and then, with r²SCAN, the best at each charge that the defect held. A relaxation stops, often at its first step in the second functional, once it is predicted to gain under 4 meV more in the first or 8 meV in the second, and that gain is counted. One that runs out of steps may have up to 50 meV left. The size correction (after Kumagai and Oba) uses a static permittivity taken as 35 to 47 by axis. In our DFT code's perturbation theory with r²SCAN a polar vibration is too near zero in frequency to fix the permittivity, and that vibration is taken as real and very soft.", "As the Fermi level rises through the gap, the defect's charge goes from +1 to −4. (+1/−4) lies 1.22 eV above the valence-band top and 1.86 eV below the conduction-band bottom. It takes more than one electron at once (negative U), and there the charge 0 lies 0.06 eV higher, −1 lies 0.25 eV higher, −2 lies 0.92 eV higher and −3 lies 0.45 eV higher.", "Counting from the valence-band top, the study from r²SCAN's energies, in the same gap, has (+1/−4) at 1.10 eV.", "At a charge of −4, its 6 nearest O (at first 2.06 to 2.11 Å away) move about 0.15 Å outwards. At a charge of +1, with one unpaired electron and 95% of the atoms' spin on three O, one O atom nearby moves 2.0 Å, into the empty site, and then has 2 O at 1.35 Å.", "At a charge of 0, HSE06 leaves a force of 2.0 eV/Å, net of any in the perfect cell, on an atom of a localised state that misses being stable by 0.06 eV, so that state might gain up to some tenths of an eV by relaxing."], "on_the_method": {"known_error": "This sort of defect wasn't checked systematically, but donors' levels deeper than 0.1 eV were 0.3 eV from measured ones on average, and anion vacancies' 0.5 eV."}}, "run_times": {"this_property": ["Our DFT code, r²SCAN single point (18 atoms, 75 k-points): 22 s on 4 vCPUs (Intel Xeon).", "Our DFT code, HSE06 single point with band energies (18 atoms, 75 k-points, bands at 2 k-points): 39 s on 16 vCPUs (AMD EPYC).", "Our DFT code, r²SCAN single point with band energies (18 atoms, 108 k-points, bands at 4 k-points): 36 s on 4 vCPUs (Intel Xeon).", "Our DFT code, r²SCAN DFPT Γ-point phonons, permittivity and Born charges with their ground state (18 atoms, 64 k-points, further k-points of its own for the field's response): 77 s on 16 vCPUs (Intel Xeon).", "Our DFT code, r²SCAN DFPT Γ-point phonons with their ground state (18 atoms, 294 k-points): 3.0 min on 16 vCPUs (AMD EPYC).", "pydefect, finite-size charge corrections, 54 runs: 2 to 3 s each on 4 vCPUs, summing to 1.9 min.", "Its runs, timed or not, include those on the perfect crystal, and the semilocal search for the defect's structures."]}}